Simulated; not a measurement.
{"formula": "Cs2LiAcBr6", "space_group": "P2_1/c", "property": "Bader charges", "method": {"name": "r²SCAN+rVV10, with Bader's analysis of the density", "program": "our DFT code", "known_error": "In our tests on over 100 crystals, our DFT code's and VASP's mean charges of an element differed by 0.01 e in the median, and by about 0.3 e at most, in perchlorates, where our DFT code's match a calculation with all the electrons."}, "notes": ["A Bader charge is not an oxidation state: in a salt it's usually smaller, and in an alloy it also counts how the atoms share the space.", "Our own script averages the atoms' charges, and gives any maximum of the density on a bond between two like atoms of a non-metal or metalloid to those atoms.", "The values leave out spin–orbit coupling.", "The remaining notes are on the crystal's structure and ground state.", "The gap of a halide in r²SCAN+rVV10 is typically 25 to 35% too narrow, by our tests."], "structure": {"cell": {"a": 7.999, "b": 7.993, "c": 13.903, "beta": 124.92}, "sites": [["Cs", "4e", 0.2439, 0.0246, 0.749], ["Li", "2a", 0, 0, 0], ["Ac", "2d", 0.5, 0, 0.5], ["Br", "4e", 0.1854, 0.2313, 0.4789], ["Br", "4e", 0.2479, 0.7066, 0.4797], ["Br", "4e", 0.2785, 0.0008, 0.2382]], "relaxed_in": "r²SCAN+rVV10", "starting_structure": "a calculated one from the Alexandria database"}, "values": {"mean_charges_e": {"Cs": 0.86, "Li": 0.91, "Ac": 2.14, "Br": -0.8}, "mean_basin_volumes_Å3": {"Cs": 40.8, "Li": 3.9, "Ac": 24.7, "Br": 42.4}}, "ground_state": {"method": "r²SCAN+rVV10", "program": "our DFT code", "energy_above_hull_meV_per_atom": 42, "magnetic_order": "none"}, "run_times": {"this_property": ["Our DFT code, r²SCAN+rVV10 single point with Bader charges (20 atoms, 60 k-points): 17 s on 16 vCPUs (AMD EPYC)."]}}